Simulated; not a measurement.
{"formula": "CaWO4", "space_group": "Cmc2_1", "property": "relaxed structure and formation energy", "method": {"name": "r²SCAN", "program": "dft", "known_error": "On oxides and halides in our tests, it missed measured formation enthalpies by 0.07 eV per atom and volumes by 1% on average. Its competing phases and elements may have used one too. Put on one zero, their energies agreed within 0.13 meV per atom in nine of ten, but about one magnetic run in fifty ended in another state."}, "notes": ["The values with spin–orbit coupling rest on a further run, with no atom moved. All the others leave it out.", "The hull is built from a list of measured and predicted phases of these elements, in the same method. Most of those were relaxed by a learned potential and then loosely by DFT, which in a few left the potential's cell as it was.", "In our tests the cohesive energies of 22 transition metals missed by 0.4 eV per atom on average, and a compound carries its elements' errors in proportion.", "A label such as O1 counts that element's sites, in the structure's order.", "The formation energy is relative to fcc Ca, bcc W and O₂ molecules.", "The gap in r²SCAN is typically 20 to 30% too narrow, by our tests."], "structure": {"cell": {"a": 3.822, "b": 14.762, "c": 5.465}, "sites": [["Ca", "4a", 0, 0.1806, 0], ["W", "4a", 0, 0.4105, 0.0505], ["O", "4a", 0, 0.0865, 0.5879], ["O", "4a", 0, 0.3059, 0.2566], ["O", "4a", 0, 0.3418, 0.7792], ["O", "4a", 0, 0.4785, 0.389]], "relaxed_in": "r²SCAN", "before_relaxation": {"source": "a calculated one from the Alexandria database", "space_group": "Cmc2_1", "cell": {"a": 3.886, "b": 15.362, "c": 5.524}, "sites": [["Ca", "4a", 0, 0.1906, 0], ["W", "4a", 0, 0.4113, 0.0381], ["O", "4a", 0, 0.087, 0.5599], ["O", "4a", 0, 0.3115, 0.253], ["O", "4a", 0, 0.3361, 0.7713], ["O", "4a", 0, 0.4849, 0.345]]}}, "values": {"formation_energy_eV_per_atom": -2.774, "energy_above_hull_meV_per_atom": 102, "cohesive_energy_eV_per_atom": 6.34, "band_gap_eV": 2.71, "gap_is_direct": false, "least_direct_gap_eV": 3.03, "density_g_per_cm3": 6.2, "volume_Å3_per_atom": 12.85, "magnetic_order": "none", "formation_energy_with_spin_orbit_eV_per_atom": -2.765, "band_gap_with_spin_orbit_eV": 2.67, "least_direct_gap_with_spin_orbit_eV": 2.94, "dimensions_of_bonding": 3, "is_polar": true, "nearest_neighbours_Å": {"W–O": 1.8, "Ca–O": 2.32}, "neighbours": {"Ca": "9 O (7 at 2.32 to 2.67 and 2 at 3.09 Å) [1 more O at 3.50 Å]", "W": "6 O at 1.80 to 2.11 Å [WO₆ octahedron, uneven bonds, angles 82 to 96°]", "O1": "2 W at 1.92 Å (167° apart) and 1 Ca at 2.65 Å", "O2": "1 W at 1.91 Å and 3 Ca (1 at 2.32 and 2 at 2.34 Å)", "O3": "1 W at 1.80 Å and 3 Ca (2 at 2.47 and 1 at 2.67 Å)", "O4": "2 W at 1.86 and 2.11 Å (147° apart) and 2 Ca at 3.09 Å"}, "shortest_distances_of_other_pairs_Å": {"Ca–W": 3.39, "W–W": 3.8, "Ca–Ca": 3.82}, "lowest_mixture_of_other_formulas": [{"formula": "Ca2WO5", "space_group": "P2_1/c", "share_of_atoms": 0.667, "formation_energy_eV_per_atom": -2.954, "structure_is_from": "the Materials Project"}, {"formula": "WO3", "space_group": "Pbcn", "share_of_atoms": 0.333, "formation_energy_eV_per_atom": -2.313, "structure_is_from": "the Materials Project"}], "energy_above_that_mixture_meV_per_atom": -33}, "measured": ["Measured on CaWO4 (scheelite, I41/a): density 6 g/cm³ (specific gravity).", "Measured on CaWO4 (scheelite, I41/a): density 6.12 g/cm³ (X-ray density).", "Measured on CaWO4 (scheelite, I41/a): density 6.1 g/cm³ (single crystal).", "Measured on CaWO4 (I41/a): formation enthalpy -1624 kJ/mol (298 K).", "Measured on CaWO4 (I41/a): formation enthalpy -1645 kJ/mol, or -2.842 eV/atom (298 K, Barin's thermochemical tables).", "Measured on CaWO4 (scheelite, I41/a): formation enthalpy -1624.2 kJ/mol (298 K).", "Measured on CaWO4 (I41/a): volume 13.02 Å³/atom (298 K, diffraction).", "Measured on CaWO4 (I41/a): volume 13.03 Å³/atom (diffraction)."], "notes_on_the_results": {"notes": ["DFT reaches this structure both by itself and after a learned potential has taken the relaxation's first steps. No distortion of lower symmetry was looked for, except any that an order of spins or orbitals brings, so the crystal may be unstable against one.", "Through its 9 O, Ca shares faces with 2 Ca and 2 W, edges with 4 Ca and 1 W, and corners with 4 W. Through its 6 O, W shares faces with 2 Ca, an edge with 1 Ca, and corners with 4 Ca and 4 W (W–O–W 147 to 167°).", "The crystal lies 102 meV per atom above another structure of this formula, a measured one (COD 9009627) in space group I4_1/a. That structure has a formation energy of −2.876 eV per atom and 13.0 Å³ per atom, and is listed with 12 atoms in its primitive cell. On its own mesh of k-points, that structure's gap is 4.6 eV in r²SCAN.", "No moments survive from a start with parallel spins.", "The band gap is indirect, from a point near k = (0.5, 0, 0.33) to a point near k = (0, 1, 0.37). The least direct gap lies at a point near k = (0, 0.29, 0.24). Here k is in the reciprocal axes of the conventional cell."]}, "run_times": {"relaxation_and_ground_state": ["The learned potential PET-MAD, first guess at the structure, which DFT may not use (12 atoms): 14 s on 4 vCPUs (Intel Xeon).", "r²SCAN single point, 4 runs (12 atoms): from 10 s (48 k-points) to 24 s (288 k-points) on 4 vCPUs (AMD EPYC), summing to 68 s.", "r²SCAN relaxation, 2 runs (12 atoms): 17 s (36 k-points, 7 steps) and 26 s (72 k-points, 8 steps) on 4 vCPUs (AMD EPYC).", "r²SCAN single point with band energies, 4 runs (12 atoms, 60 k-points): from 11 s (bands at 10 k-points) to 29 s (bands at 104 k-points) on 4 vCPUs (AMD EPYC), summing to 67 s.", "r²SCAN+SOC single point with band energies (12 atoms, 48 k-points, bands at 14 k-points): 14 s on 16 vCPUs (AMD EPYC).", "Together these used 17 vCPU-minutes."]}}